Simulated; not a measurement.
{"formula": "ScAlN2", "space_group": "Pmc2_1", "property": "Pockels effect", "method": {"name": "r²SCAN perturbation theory for χ⁽²⁾, the Raman tensors, the Born charges and the vibrations at Γ, in a clamped cell at 0 K and at low optical frequency", "program": "The DFT code for χ⁽²⁾, the Raman tensors and the refractive indices for the vibrations, the Born charges and the clamped permittivity for the crystal's structure, with our own scripts for combining those by Veithen, Gonze and Ghosez's formula", "known_error": "In our tests on ten bulk crystals with gaps over 1.5 eV in r²SCAN, a main entry was typically 16% from the measured one and 0.6 to 1.3 times it, but three or four times off against films of AlN and GaN, and other entries were rougher."}, "notes": ["r is in Voigt's notation, with x, y and z along a, b and c. Symmetry gives the entries that aren't listed, and all change sign in the inverted crystal.", "Each largest value is over all polarisations of the light and directions of the field. The field's sense, which isn't given, is the one that makes r positive, and its parts' signs follow that.", "A field E changes the refractive index n by −n³rE/2.", "The remaining notes are on the crystal's structure and ground state.", "The gap in r²SCAN is typically 20 to 30% too narrow, by our tests."], "values": {"largest_r_pm_per_V": 2.06, "largest_n3r_pm_per_V": 25.6, "largest_n3r_over_the_permittivity_along_the_field_pm_per_V": 1.73, "of_the_largest_r": {"light_polarised": "along b", "field": "along c", "electrons_part_pm_per_V": 0.79, "ions_part_pm_per_V": 1.27, "clamped_permittivity_along_the_field": 15.4, "vibrations_that_give_most": [{"frequency_cm-1": 465, "part_pm_per_V": 1.32, "kinetic_energy": "73% on N and 26% on Al"}, {"frequency_cm-1": 307, "part_pm_per_V": 0.7, "kinetic_energy": "53% on Sc, 25% on Al and 21% on N"}, {"frequency_cm-1": 553, "part_pm_per_V": -0.62, "kinetic_energy": "69% on N and 30% on Al"}]}, "of_the_largest_n3r": {"light_polarised": "along a", "field": "along c", "refractive_index": 2.32, "r_pm_per_V": 2.05, "electrons_part_pm_per_V": 0.92, "ions_part_pm_per_V": 1.13, "vibrations_that_give_most": [{"frequency_cm-1": 553, "part_pm_per_V": 0.58, "kinetic_energy": "69% on N and 30% on Al"}, {"frequency_cm-1": 307, "part_pm_per_V": 0.49, "kinetic_energy": "53% on Sc, 25% on Al and 21% on N"}]}, "of_the_largest_n3r_over_the_permittivity": {"light_polarised": "at θ = 65° from z and φ = 1° from x", "field": "at θ = 46° from z and φ = 1° from x", "refractive_index": 2.327, "r_pm_per_V": 1.76, "electrons_part_pm_per_V": 0.95, "ions_part_pm_per_V": 0.81, "clamped_permittivity_along_the_field": 12.8, "vibrations_that_give_most": [{"frequency_cm-1": 553, "part_pm_per_V": 0.37, "kinetic_energy": "69% on N and 30% on Al"}, {"frequency_cm-1": 307, "part_pm_per_V": 0.29, "kinetic_energy": "53% on Sc, 25% on Al and 21% on N"}]}, "r_pm_per_V": {"r23": -2.06, "r13": -2.05, "r51": -1.03, "r42": -0.83, "r33": -0.18}, "electrons_parts_pm_per_V": {"r23": -0.79, "r13": -0.92, "r51": -0.89, "r42": -0.74, "r33": 0.55}, "ions_parts_pm_per_V": {"r23": -1.27, "r13": -1.13, "r51": -0.14, "r42": -0.08, "r33": -0.73}, "refractive_indices_for_light_polarised": {"along a": 2.32, "along b": 2.283, "along c": 2.363}}, "structure": {"cell": {"a": 3.323, "b": 5.904, "c": 4.952}, "sites": [["Sc", "2a", 0, 0.1755, 0], ["Al", "2b", 0.5, 0.3403, 0.4814], ["N", "2a", 0, 0.1831, 0.5643], ["N", "2b", 0.5, 0.3594, 0.1015]], "relaxed_in": "r²SCAN", "starting_structure": "an ordered model of a disordered alloy, made by putting other elements into a structure from the Materials Project or the Crystallography Open Database and relaxing it with the learned potential PET-OMat"}, "ground_state": {"method": "r²SCAN", "program": "dft", "energy_above_hull_meV_per_atom": 197, "magnetic_order": "none"}, "notes_on_the_results": {"notes": ["The electrons' response keeps r²SCAN's own gap, which is about 3.6 eV on its k-mesh, though a mesh can miss the band edges. The cell is clamped, as above its acoustic resonances, so the part that a piezoelectric strain adds is left out.", "The structure was relaxed with older ones. The vibrations and the Born charges have the older ones too.", "The remaining notes are on the crystal's structure and ground state.", "Another structure of this formula, one from the Materials Project in space group Pna2_1, lies 20 meV per atom below the crystal."]}, "run_times": {"this_property": ["r²SCAN DFPT Γ-point phonons, permittivity and Born charges with their ground state (8 atoms, 90 k-points, further k-points of its own for the field's response): 10 s on 16 vCPUs (AMD EPYC).", "r²SCAN DFPT Raman tensors and χ⁽²⁾ with their ground state (8 atoms, 60 k-points, further k-points of its own for the field's response): 35 s on 16 vCPUs (Intel Xeon).", "Together these used 12 vCPU-minutes."]}}